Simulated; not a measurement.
{"material": "amorphous SiO₂/largely crystalline HfO₂ with an oxide layer of 75% Tl and 25% Ti", "family": "dipole layers between amorphous silica and largely crystalline hafnia", "design": {"dopant": "Tl", "codopant": "Ti", "share": 25}, "added_cations_1e14_per_cm2": {"Ti": 1.81, "Tl": 5.44}, "method": "Learned potentials made this structure. NEP89 quenched the two films, and PET-MAD relaxed them, and then, with every mass set to 25 u, melted the middle of the stack at 5000 K, held it at 3200 K for 4.5 ps, cooled it to 1400 K in 9 ps and then to 100 K, and relaxed it. r²SCAN at 500 eV (PAW, Γ point, dipole correction) then relaxed it for up to 12 steps, towards 0.12 eV/Å. Atoms tagged 0 stayed where the potentials put them, and those tagged 2 moved as one body. The undoped stacks' and crystalline oxides' values were calculated beforehand in the DFT code, with the same PAW files. A threshold shift is the vacuum step of a blank, which is the same stack with a layer of HfO₂, less this stack's.", "check_against_measurements": "This method missed its check: for six elements, differences between mean shifts were 0.32 V off, where 0.25 was allowed and predicting no change gives 0.44. That supports a large change's direction, and not its size. The other quantities are unchecked. Measured with Ti alone, in other stacks: about +0.25 V for 1 nm of its oxide (Maeng et al., Applied Physics Letters 96, 082905, 2010). No measured shift was compared for Tl.", "limits": "There is no silicon channel, gate metal or fixed charge, and the layer was put at the interface by hand. The potentials have no explicit long-range electrostatics. PET-MAD's energies favour large dipoles more than r²SCAN's do, so it probably exaggerates differences between layers. The slab's free faces can set its gap. The melt's height is fixed by an assumed volume for each oxide, which the added thickness mostly repeats.", "note": "This is one small glass. Its step scatters from glass to glass by 0.6 to 1.2 V, depending on the layer, so only the mean of many is a prediction. A state's shares are as the DFT code divides it among the atoms, and another division would give other shares.", "zero_of_the_shifts": "The blank only adds HfO₂ to HfO₂, which should shift nothing, yet its vacuum step lies 0.26 ± 0.05 V from that of the stack with no layer, for an unknown cause. So the zero of these shifts is unsure by about that much, and those from the blank were mostly more negative than the measured ones.", "threshold_shift_of_all_cells_V": {"mean": -0.962, "standard_error": 0.072, "cells": 125, "mean_from_the_stack_with_no_layer": -0.69}, "r2SCAN": {"vacuum_step_hafnia_less_silica_eV": 0.037, "slab_gap_eV": 2.431, "highest_filled_state_shares": {"O": 0.94, "Si": 0.0, "Hf": 0.05, "Tl": 0.0, "Ti": 0.0}, "lowest_empty_state_shares": {"O": 0.23, "Si": 0.02, "Hf": 0.01, "Tl": 0.05, "Ti": 0.7}, "threshold_shift_V": -2.422, "largest_force_left_eV_per_angstrom": 0.093, "dopants": {"Ti": {"effective_coordination_number": 4.22, "oxygen_bond_angstrom": 1.845, "share_of_its_oxygens_on_Si": 0.56, "share_of_its_oxygens_on_Hf": 0.44}, "Tl": {"effective_coordination_number": 3.78, "oxygen_bond_angstrom": 2.661, "share_of_its_oxygens_on_Si": 0.54, "share_of_its_oxygens_on_Hf": 0.54}}, "Si_O_Si_bridges": 45, "oxygens_on_one_Si": 7, "O_O_bonds": 0}, "structure_from_the_learned_potentials": {"cell_angstrom": [10.5, 10.5, 29.0], "elements": "O Si Si Si O O O Si O O O Si Si O Si O Si Si Si O Si O O Si O O O Si Si O O O O O Si O O Si O O Si O O O O Si O O Si O O O O Si O Si O O O Si Si O O Si O O O O O O O O Hf O O Hf O O O O Hf O O Hf Hf O Hf O O O Hf O Hf O O O O O Hf O Hf O O O Hf O O Hf O O Hf Hf O O Hf O O O O Hf Hf O O O O Hf O Hf O O Hf O O O Hf O O O Hf O Hf O O Hf Tl Ti Tl O O Tl Ti O O Tl O Tl O O Tl", "tags": "111000111110010001101110010110011100010110000011001010110000011100100001212122111212211222111112212121112212111121222211221111222212112222221121111111111111111", "positions_angstrom": [[6.259, 4.41, 13.97], [3.459, 5.023, 11.005], [6.768, 6.898, 9.068], [1.159, 3.825, 5.932], [6.919, 7.622, 5.948], [6.469, 1.469, 6.17], [9.89, 4.228, 9.866], [1.015, 5.87, 12.643], [1.497, 9.731, 12.872], [6.338, 7.102, 10.612], [5.537, 1.085, 9.783], [8.874, 3.632, 6.258], [10.361, 4.846, 8.433], [7.774, 0.645, 11.085], [3.841, 4.795, 5.736], [1.033, 4.197, 7.519], [7.846, 0.888, 6.847], [7.144, 1.335, 9.75], [4.478, 10.357, 9.94], [4.77, 3.497, 5.337], [8.256, 4.26, 10.147], [10.315, 0.697, 10.384], [3.523, 0.367, 11.223], [8.081, 8.376, 6.832], [1.217, 0.791, 8.169], [10.399, 4.735, 13.038], [1.856, 8.238, 7.35], [4.841, 7.592, 11.337], [0.724, 10.309, 9.384], [8.982, 2.022, 6.551], [10.392, 9.069, 8.802], [3.956, 6.456, 10.516], [3.505, 8.331, 12.124], [8.055, 4.247, 11.771], [2.26, 1.358, 7.066], [3.602, 4.779, 7.335], [3.718, 9.927, 8.56], [9.308, 0.534, 11.636], [2.317, 4.683, 5.144], [7.496, 2.902, 9.721], [5.016, 5.373, 13.572], [7.567, 8.204, 8.391], [1.594, 2.268, 5.918], [10.159, 4.002, 5.306], [4.715, 6.122, 5.415], [6.066, 3.047, 6.22], [1.904, 5.156, 11.471], [5.176, 9.046, 10.513], [0.318, 7.854, 7.825], [0.245, 6.421, 8.599], [1.757, 9.442, 10.293], [8.157, 9.908, 6.291], [1.712, 6.186, 14.064], [4.162, 3.597, 8.278], [4.214, 4.497, 12.381], [0.215, 8.701, 13.011], [7.372, 3.883, 5.696], [3.384, 2.216, 7.879], [7.768, 0.681, 8.432], [3.17, 9.232, 7.183], [5.41, 7.195, 6.424], [3.828, 3.934, 9.838], [7.679, 5.568, 9.391], [2.591, 9.565, 11.68], [5.585, 6.609, 7.939], [2.811, 0.039, 6.29], [5.344, 6.805, 12.829], [9.612, 7.793, 6.705], [8.996, 4.578, 7.58], [4.389, 8.449, 6.492], [5.712, 3.369, 7.792], [10.443, 8.274, 14.524], [4.267, 0.107, 23.427], [10.278, 6.901, 18.878], [5.74, 0.108, 22.042], [3.269, 0.038, 19.71], [2.975, 8.865, 23.8], [8.26, 7.107, 21.848], [4.145, 5.492, 14.929], [7.094, 8.897, 20.234], [4.358, 5.892, 16.963], [8.263, 3.608, 21.849], [4.574, 0.017, 17.918], [4.268, 3.608, 23.43], [6.852, 5.361, 22.334], [9.56, 9.005, 19.972], [0.766, 5.257, 18.227], [5.735, 7.109, 22.04], [0.168, 1.857, 23.85], [0.168, 8.859, 23.853], [5.8, 1.672, 18.2], [7.075, 0.056, 18.135], [8.27, 3.469, 19.662], [6.988, 1.845, 20.113], [1.711, 5.12, 20.029], [3.014, 0.109, 21.842], [5.415, 8.857, 23.856], [1.803, 9.064, 20.153], [9.519, 3.608, 23.431], [4.691, 7.772, 17.23], [1.601, 5.362, 22.328], [1.819, 1.874, 20.228], [7.627, 5.345, 20.071], [6.315, 5.414, 16.591], [1.605, 1.86, 22.327], [0.484, 7.111, 22.038], [7.397, 7.625, 18.112], [6.855, 1.858, 22.336], [4.473, 9.011, 19.982], [9.924, 3.775, 18.491], [5.756, 8.898, 18.548], [8.435, 7.239, 19.737], [5.739, 3.609, 22.043], [1.885, 3.32, 18.026], [1.604, 8.86, 22.326], [0.488, 0.11, 22.037], [0.166, 5.359, 23.853], [5.413, 5.359, 23.856], [7.376, 3.065, 17.85], [3.113, 3.635, 19.679], [9.517, 7.109, 23.43], [8.266, 0.102, 21.85], [1.235, 8.318, 16.86], [9.554, 1.816, 20.031], [8.53, 3.249, 14.8], [8.4, 0.127, 19.727], [3.012, 3.61, 21.846], [9.522, 0.106, 23.429], [8.226, 5.361, 23.804], [8.228, 1.86, 23.805], [0.57, 1.86, 18.685], [2.972, 5.364, 23.799], [4.319, 1.952, 19.549], [9.843, 0.196, 18.071], [6.853, 8.858, 22.333], [3.008, 7.118, 21.844], [0.487, 3.611, 22.038], [2.976, 1.861, 23.799], [4.264, 7.11, 23.428], [5.416, 1.858, 23.856], [0.588, 9.021, 18.635], [1.841, 0.24, 18.196], [8.226, 8.858, 23.806], [6.863, 3.687, 15.918], [5.205, 2.076, 12.902], [0.918, 6.951, 15.671], [7.952, 6.884, 12.522], [5.485, 2.329, 16.257], [10.192, 5.907, 16.344], [3.195, 9.866, 15.956], [9.096, 3.492, 13.125], [0.404, 7.314, 12.123], [9.47, 9.595, 12.393], [7.755, 7.243, 15.877], [2.228, 5.844, 16.836], [2.215, 3.796, 15.123], [9.549, 1.78, 12.644], [4.328, 4.71, 18.562], [8.882, 0.047, 15.769]]}, "structure_after_r2SCAN": {"cell_angstrom": [10.5, 10.5, 29.0], "elements": "O Si Si Si O O O Si O O O Si Si O Si O Si Si Si O Si O O Si O O O Si Si O O O O O Si O O Si O O Si O O O O Si O O Si O O O O Si O Si O O O Si Si O O Si O O O O O O O O Hf O O Hf O O O O Hf O O Hf Hf O Hf O O O Hf O Hf O O O O O Hf O Hf O O O Hf O O Hf O O Hf Hf O O Hf O O O O Hf Hf O O O O Hf O Hf O O Hf O O O Hf O O O Hf O Hf O O Hf Tl Ti Tl O O Tl Ti O O Tl O Tl O O Tl", "tags": "111000111110010001101110010110011100010110000011001010110000011100100001212122111212211222111112212121112212111121222211221111222212112222221121111111111111111", "positions_angstrom": [[6.401, 4.87, 13.827], [3.508, 5.234, 10.935], [6.765, 6.92, 9.054], [1.159, 3.825, 5.932], [6.919, 7.622, 5.948], [6.469, 1.469, 6.17], [9.904, 4.249, 9.87], [1.093, 6.172, 12.56], [1.527, 10.018, 12.824], [6.329, 7.205, 10.564], [5.528, 1.222, 9.658], [8.874, 3.632, 6.258], [10.361, 4.846, 8.433], [7.724, 0.833, 11.1], [3.841, 4.795, 5.736], [1.033, 4.197, 7.519], [7.846, 0.888, 6.847], [7.134, 1.422, 9.702], [4.5, 10.484, 9.889], [4.77, 3.497, 5.337], [8.267, 4.304, 10.121], [10.202, 0.825, 10.246], [3.526, 0.541, 11.109], [8.081, 8.376, 6.832], [1.217, 0.791, 8.169], [10.432, 5.072, 12.915], [1.856, 8.238, 7.35], [4.858, 7.808, 11.268], [0.649, 10.364, 9.363], [8.982, 2.022, 6.551], [10.392, 9.069, 8.802], [3.977, 6.67, 10.42], [3.487, 8.531, 12.008], [8.048, 4.282, 11.733], [2.26, 1.358, 7.066], [3.602, 4.779, 7.335], [3.718, 9.927, 8.56], [9.287, 0.739, 11.573], [2.317, 4.683, 5.144], [7.526, 2.974, 9.617], [5.078, 5.738, 13.492], [7.567, 8.204, 8.391], [1.594, 2.268, 5.918], [10.159, 4.002, 5.306], [4.715, 6.122, 5.415], [6.066, 3.047, 6.22], [1.957, 5.392, 11.404], [5.295, 9.253, 10.522], [0.318, 7.854, 7.825], [0.245, 6.421, 8.599], [1.695, 9.59, 10.299], [8.157, 9.908, 6.291], [1.805, 6.528, 13.956], [4.162, 3.597, 8.278], [4.3, 4.814, 12.325], [0.25, 8.978, 12.916], [7.372, 3.883, 5.696], [3.384, 2.216, 7.879], [7.768, 0.681, 8.432], [3.17, 9.232, 7.183], [5.41, 7.195, 6.424], [3.858, 4.062, 9.822], [7.696, 5.619, 9.389], [2.59, 9.786, 11.623], [5.585, 6.609, 7.939], [2.811, 0.039, 6.29], [5.37, 7.176, 12.778], [9.612, 7.793, 6.705], [8.996, 4.578, 7.58], [4.389, 8.449, 6.492], [5.712, 3.369, 7.792], [10.471, 8.588, 14.422], [4.471, 0.832, 23.235], [10.476, 7.606, 18.721], [5.943, 0.833, 21.85], [3.455, 0.721, 19.527], [3.178, 9.59, 23.607], [8.464, 7.831, 21.656], [4.248, 5.846, 14.865], [7.292, 9.605, 20.027], [4.549, 6.514, 16.829], [8.467, 4.332, 21.657], [4.764, 0.706, 17.73], [4.471, 4.333, 23.238], [7.055, 6.085, 22.141], [9.767, 9.722, 19.771], [0.956, 5.95, 18.11], [5.938, 7.834, 21.848], [0.372, 2.582, 23.658], [0.372, 9.584, 23.66], [5.97, 2.367, 18.065], [7.264, 0.77, 17.942], [8.465, 4.18, 19.493], [7.178, 2.558, 19.927], [1.934, 5.826, 19.87], [3.218, 0.834, 21.649], [5.619, 9.581, 23.663], [1.992, 9.774, 19.937], [9.723, 4.332, 23.238], [4.89, 8.404, 17.07], [1.805, 6.087, 22.136], [2.003, 2.581, 20.033], [7.834, 6.063, 19.862], [6.49, 6.059, 16.363], [1.808, 2.584, 22.134], [0.687, 7.836, 21.845], [7.64, 8.369, 17.883], [7.058, 2.583, 22.143], [4.678, 9.716, 19.798], [10.126, 4.464, 18.353], [5.942, 9.591, 18.352], [8.635, 7.957, 19.545], [5.943, 4.334, 21.851], [2.087, 4.015, 17.853], [1.807, 9.585, 22.133], [0.692, 0.834, 21.844], [0.37, 6.084, 23.66], [5.616, 6.084, 23.664], [7.568, 3.746, 17.682], [3.31, 4.317, 19.52], [9.721, 7.833, 23.237], [8.469, 0.827, 21.657], [1.414, 8.954, 16.645], [9.745, 2.511, 19.854], [8.637, 3.566, 14.681], [8.596, 0.828, 19.548], [3.216, 4.335, 21.653], [9.726, 0.83, 23.237], [8.43, 6.085, 23.611], [8.432, 2.585, 23.612], [0.75, 2.558, 18.507], [3.176, 6.089, 23.607], [4.494, 2.629, 19.399], [10.02, 0.904, 17.87], [7.057, 9.583, 22.141], [3.212, 7.842, 21.651], [0.691, 4.335, 21.845], [3.18, 2.586, 23.606], [4.468, 7.835, 23.236], [5.62, 2.583, 23.663], [0.777, 9.711, 18.422], [2.032, 0.937, 17.978], [8.43, 9.582, 23.614], [7.033, 4.291, 15.78], [5.524, 2.496, 12.9], [1.108, 7.468, 15.545], [8.038, 7.062, 12.416], [5.621, 2.998, 16.124], [10.378, 6.475, 16.259], [3.314, 10.525, 15.822], [9.245, 3.719, 13.029], [0.463, 7.602, 12.019], [9.473, 9.803, 12.303], [7.87, 7.9, 15.658], [2.432, 6.493, 16.732], [2.377, 4.184, 15.18], [9.642, 1.985, 12.54], [4.585, 5.349, 18.422], [8.811, 0.708, 15.756]]}, "run_times": ["melt and quench of 2 cells with the learned potential PET-MAD, 64 runs (159 atoms): 1,997 to 5,311 s each on 4 vCPUs (AMD EPYC, Intel Xeon).", "r²SCAN relaxation, 125 runs (159 atoms): 112 to 1,273 s each on 16 vCPUs (AMD EPYC, Intel Xeon).", "HSE06 single point, 4 runs (159 atoms): 459 to 720 s each on 16 vCPUs (AMD EPYC)."]}